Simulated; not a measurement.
{"formula": "LuCuB5O10", "space_group": "Ibam", "property": "a calculation that gave no result", "of": {"calculation": "magnetocrystalline anisotropy", "settings": {"functional": "r2SCAN", "self-consistent": true}}, "method": {"name": "magnetocrystalline anisotropy, for the crystal as relaxed in r²SCAN+U (U = 3 eV on Cu)", "program": "dft"}, "notes": ["The remaining notes are on the crystal's structure and ground state.", "In our tests on ten oxides and oxychlorides of divalent Cu, the gap in r²SCAN with a U missed measured ones by 0.4 eV on average, and was from 1.0 too narrow to 0.4 too wide.", "r²SCAN+U can choose the wrong magnetic order, or give one to a crystal that really has none."], "caution": "The crystal's structure or ground state is in some doubt; see the notes after the results.", "structure": {"cell": {"a": 6.167, "b": 8.48, "c": 12.6}, "sites": [["Lu", "4a", 0, 0, 0.25], ["Cu", "4c", 0, 0, 0], ["B", "4b", 0.5, 0, 0.25], ["B", "16k", 0.1181, 0.3078, 0.0993], ["O", "8j", 0.1499, 0.3745, 0], ["O", "16k", 0.0643, 0.1555, 0.1121], ["O", "16k", 0.1512, 0.4054, 0.1862]], "relaxed_in": "r²SCAN+U (U = 3 eV on Cu)", "starting_structure": "a measured one from the Crystallography Open Database"}, "ground_state": {"method": "r²SCAN+U", "program": "dft", "energy_above_hull_meV_per_atom": 20, "magnetic_order": "ferromagnetic", "kind_of_order_is_decided_in_this_method": false}, "notes_on_the_results": {"notes": ["The anisotropy is not settled, since in a self-consistent run the spins cant by 72°, so that the order is no longer collinear. The finest k-mesh has 36 points, with a smearing of 0.05 eV.", "The remaining notes are on the crystal's structure and ground state.", "The crystal's relaxation began in space group Iba2 with 34 atoms in the primitive cell, and ended within 0.03 Å of the higher symmetry of space group Ibam.", "The magnetic order is undecided, since the lowest states are too close to rank with confidence.", "The gap depends on the order: in r²SCAN+U and on the same k-points, another state, with opposed spins and no net moment, has a gap that is 0.09 eV wider."]}, "run_times": {"this_calculation": ["r²SCAN single point with force-theorem magnetic anisotropy, stopped by an error (34 atoms, 36 k-points, spin-polarised): 47 s on 16 vCPUs (AMD EPYC).", "r²SCAN single point (34 atoms, 36 k-points, spin-polarised): 87 s on 4 vCPUs (AMD EPYC).", "pymatgen, Ewald sums of magnetic dipoles: 1 s on 4 vCPUs (Intel Xeon).", "r²SCAN+SOC single point, 4 runs (34 atoms, 36 k-points): 2.1 to 20 min each on 16 vCPUs (AMD EPYC), summing to 28 min.", "Together these used 7.8 vCPU-hours."]}}